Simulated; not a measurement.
{"formula": "Y2MnS4", "space_group": "Cmc2_1", "property": "band gap", "method": {"name": "HSE06, without phonons or spin–orbit coupling", "program": "dft", "known_error": "In our tests on eight chalcogenides of divalent manganese, HSE06 missed the measured gap by 0.3 eV on average, and was about 1 eV too narrow in the one oxide."}, "notes": ["Whether the gap is direct is judged in the zone of the magnetic cell, which is twice as large as the crystal's primitive cell and folds its bands.", "The remaining notes are on the crystal's structure and ground state.", "r²SCAN can choose the wrong magnetic order, or give one to a crystal that really has none."], "structure": {"cell": {"a": 3.788, "b": 12.413, "c": 12.843}, "sites": [["Y", "4a", 0, 0.1182, 0], ["Y", "4a", 0, 0.3612, 0.2033], ["Mn", "4a", 0, 0.3745, 0.8393], ["S", "4a", 0, 0.0125, 0.7906], ["S", "4a", 0, 0.2599, 0.3901], ["S", "4a", 0, 0.2909, 0.6505], ["S", "4a", 0, 0.462, 0.0171]], "relaxed_in": "r²SCAN", "starting_structure": "a calculated one from the Materials Project"}, "values": {"band_gap_eV": 2.07, "gap_type": "indirect", "least_direct_gap_eV": 2.24}, "ground_state": {"method": "r²SCAN", "program": "dft", "energy_above_hull_meV_per_atom": 37, "band_gap_eV": 1.26, "magnetic_order": "antiferromagnetic"}, "notes_on_the_results": {"notes": ["The remaining notes are on the crystal's structure and ground state.", "Another structure of this formula, one built by analogy with a form of Lu₂MnS₄, in space group Fd-3m, lies 16 meV per atom below the crystal."]}, "run_times": {"this_property": ["HSE06 single point with band energies (28 atoms, 15 k-points, bands at 8 k-points, spin-polarised): 2.0 min on 32 vCPUs (AMD EPYC)."]}}